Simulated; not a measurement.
{"material": "amorphous Ba₀.₅Si₀.₅O₀.₉₁N₀.₃₉ on GaN", "family": "amorphous insulators on GaN and silicon carbide", "design": {"channel": "GaN", "host": "Si", "guest": "Ba", "share": 0.5, "nitrogen": 0.3}, "what": "one cell of amorphous Ba₀.₅Si₀.₅O₀.₉₁N₀.₃₉", "formula": "Ba23N18O42Si23", "method": "Quenched from the melt with the learned potential PET-MAD, which also gave the vibrations, and relaxed with its cell in r²SCAN (our DFT code). The gap with vibrations is from one snapshot, so its difference from the gap at rest is noisy. A gap is at Γ. It passes over one filled level for every 20 anions, and up to as many empty ones that are spread over fewer than ten atoms. The optical permittivity is from r²SCAN in VASP.", "check_against_measurements": {"summary": "Barriers for holes were compared with 18 photoemission values from three groups, mostly of simple oxides on GaN. A change of insulator within one group's values was 0.63 eV off, against 1.03 eV for predicting no change, but among the metal oxides alone it was hardly better than predicting no change. Barriers for electrons failed the same check (1.6 eV off, no better than no change), and oxynitrides, the interface's own dipole and the other properties are unchecked.", "properties": {"barrier for holes": {"bar": "missed, with an error in a change of 0.63 eV, where 0.5 was allowed and predicting no change gives 1.03", "least_change_taken_as_resolved": "0.65 eV"}}, "failed": {"barrier for electrons": "an error in a change of 1.63 eV, against a bar of 0.50 and 1.60 for predicting no change"}}, "known_limit": "Against 12 measured cases on GaN and SiC, ten of this method's conduction edges were within about 0.8 eV, as often high as low. MgO's was about 3 eV too low, and that of an oxide of Al and Ti 1.5 eV too high. So a change in the barrier for electrons between insulators was no better than predicting none.", "caveats": ["By our own rule, a cell is partly crystallised if its cations' strongest Bragg peak is over half a perfect crystal's. Glassy ones have 0.15 to 0.4 of it, and some lie between.", "The hybrid's gaps of these glasses can miss those of real films by about 2 eV either way. Silica's is 9.9 eV against a measured 8.9 (Afanas'ev and Stesmans, 2000), and MgO's barriers on GaN are 2.3 eV for holes and 0.1 for electrons, against a measured 1.2 and 2.8 (Supardan and colleagues, 2019)."], "quench_ps": 13.8, "partly_crystallised": false, "density_g_cm3": 4.318, "optical_permittivity_zz": 3.21, "gap_ev": {"r2scan": 3.018, "hse06": 3.844, "dielectric_dependent_pbe0": 5.064, "dielectric_dependent_pbe0_with_vibrations": 4.992}, "cations": {"Ba": {"anions_around": 6.13, "median_bond_angstrom": 2.779}, "Si": {"anions_around": 3.957, "median_bond_angstrom": 1.676}}, "largest_force_left_ev_angstrom": 0.067, "structure_from_learned_potential": {"lattice_angstrom": [[12.272, 0.0, 0.0], [0.0, 12.272, 0.0], [0.0, 0.0, 12.272]], "sites_fractional": [["O", 0.4502, 0.6247, 0.5031], ["Ba", 0.6916, 0.6546, 0.1993], ["Si", 0.8663, 0.9236, 0.2803], ["Si", 0.3409, 0.7045, 0.474], ["Ba", 0.7878, 0.7413, 0.8549], ["Ba", 0.3257, 0.8771, 0.6678], ["O", 0.9291, 0.09, 0.8202], ["O", 0.9622, 0.4064, 0.2892], ["O", 0.2865, 0.6455, 0.3629], ["N", 0.3309, 0.5638, 0.7426], ["O", 0.0869, 0.3536, 0.4965], ["O", 0.1056, 0.2209, 0.1759], ["Si", 0.7502, 0.1288, 0.501], ["Si", 0.9809, 0.0719, 0.4394], ["N", 0.4109, 0.3603, 0.6335], ["Si", 0.9075, 0.5037, 0.216], ["Ba", 0.033, 0.8746, 0.7636], ["Si", 0.7336, 0.9977, 0.098], ["Ba", 0.5435, 0.5984, 0.7301], ["Ba", 0.6147, 0.2626, 0.6854], ["O", 0.2801, 0.2345, 0.9775], ["O", 0.8738, 0.1535, 0.4397], ["O", 0.3741, 0.4329, 0.991], ["N", 0.6238, 0.0656, 0.0548], ["N", 0.0829, 0.1479, 0.3828], ["Ba", 0.13, 0.6694, 0.9879], ["Ba", 0.974, 0.2819, 0.675], ["N", 0.8683, 0.0328, 0.0406], ["O", 0.6815, 0.4527, 0.6484], ["Si", 0.7787, 0.4618, 0.7393], ["N", 0.7353, 0.1009, 0.8602], ["O", 0.8565, 0.59, 0.3029], ["Si", 0.1569, 0.0615, 0.5922], ["O", 0.81, 0.4492, 0.1384], ["O", 0.9493, 0.7124, 0.656], ["Ba", 0.1626, 0.4284, 0.2016], ["N", 0.7656, 0.0194, 0.2361], ["Ba", 0.6004, 0.9236, 0.6722], ["Si", 0.2693, 0.3644, 0.9454], ["N", 0.7844, 0.1267, 0.636], ["O", 0.4126, 0.7658, 0.2223], ["Si", 0.8121, 0.0567, 0.7467], ["N", 0.1111, 0.5575, 0.6849], ["Si", 0.1563, 0.2518, 0.4551], ["Ba", 0.6613, 0.3886, 0.9905], ["O", 0.4494, 0.05, 0.627], ["O", 0.2712, 0.3596, 0.8103], ["O", 0.816, 0.9251, 0.7296], ["N", 0.7518, 0.8591, 0.057], ["Ba", 0.4391, 0.1806, 0.1155], ["Si", 0.1769, 0.1694, 0.2769], ["O", 0.2027, 0.7435, 0.7859], ["O", 0.1946, 0.1889, 0.5713], ["O", 0.6183, 0.5343, 0.4116], ["O", 0.9746, 0.8411, 0.9668], ["O", 0.9027, 0.2334, 0.9833], ["Si", 0.4778, 0.8234, 0.3281], ["Ba", 0.4342, 0.4179, 0.4143], ["O", 0.5223, 0.0131, 0.8612], ["Ba", 0.0877, 0.5622, 0.4815], ["Si", 0.6735, 0.9595, 0.3332], ["O", 0.5701, 0.728, 0.3556], ["O", 0.4943, 0.3699, 0.1561], ["O", 0.7644, 0.8437, 0.3256], ["Ba", 0.1713, 0.8854, 0.3191], ["N", 0.389, 0.8299, 0.4348], ["O", 0.683, 0.2407, 0.4758], ["O", 0.644, 0.707, 0.5586], ["O", 0.2191, 0.9797, 0.5127], ["O", 0.1556, 0.4145, 0.9875], ["O", 0.7342, 0.5391, 0.8403], ["Ba", 0.8886, 0.2254, 0.2192], ["Si", 0.3185, 0.6656, 0.2288], ["Ba", 0.1084, 0.125, 0.0028], ["Si", 0.6057, 0.0983, 0.9202], ["O", 0.5829, 0.7768, 0.8213], ["N", 0.2521, 0.2641, 0.3529], ["O", 0.9392, 0.8744, 0.1786], ["Si", 0.9835, 0.5957, 0.7184], ["N", 0.357, 0.5434, 0.187], ["N", 0.6899, 0.0108, 0.4594], ["O", 0.1788, 0.0344, 0.7198], ["O", 0.5444, 0.5562, 0.0558], ["N", 0.8971, 0.4942, 0.675], ["Ba", 0.8279, 0.8158, 0.5269], ["Ba", 0.5281, 0.8441, 0.9977], ["Ba", 0.9435, 0.4419, 0.9522], ["Si", 0.5782, 0.6482, 0.4623], ["N", 0.2487, 0.6989, 0.5723], ["O", 0.548, 0.2187, 0.912], ["O", 0.9713, 0.6239, 0.8499], ["O", 0.9991, 0.5509, 0.1309], ["N", 0.9554, 0.9522, 0.3796], ["O", 0.2458, 0.0671, 0.2294], ["Ba", 0.4178, 0.0663, 0.4377], ["Ba", 0.3634, 0.165, 0.7675], ["N", 0.5454, 0.936, 0.2903], ["O", 0.2097, 0.7188, 0.1782], ["Ba", 0.7885, 0.4358, 0.4618], ["Si", 0.89, 0.8912, 0.0521], ["Si", 0.2218, 0.639, 0.6996], ["Si", 0.3352, 0.4329, 0.715], ["Si", 0.8543, 0.1219, 0.9337], ["Si", 0.4439, 0.482, 0.1016], ["O", 0.0224, 0.0553, 0.5694], ["O", 0.7954, 0.3418, 0.7961]]}, "structure_after_r2scan": {"lattice_angstrom": [[12.292, -0.268, -0.275], [-0.268, 12.389, -0.304], [-0.275, -0.304, 11.96]], "sites_fractional": [["O", 0.4503, 0.635, 0.514], ["Ba", 0.6712, 0.6435, 0.2106], ["Si", 0.8688, 0.9273, 0.2726], ["Si", 0.3423, 0.7067, 0.4717], ["Ba", 0.7916, 0.7434, 0.8415], ["Ba", 0.3382, 0.8913, 0.6766], ["O", 0.9213, 0.1231, 0.8384], ["O", 0.9386, 0.4148, 0.3247], ["O", 0.2886, 0.6368, 0.3555], ["N", 0.3181, 0.5722, 0.7581], ["O", 0.169, 0.3717, 0.4589], ["O", 0.0989, 0.2132, 0.1662], ["Si", 0.7593, 0.1216, 0.5005], ["Si", 0.9882, 0.0734, 0.4386], ["N", 0.4053, 0.3774, 0.6509], ["Si", 0.9021, 0.518, 0.2516], ["Ba", 0.0395, 0.8776, 0.7508], ["Si", 0.7316, 0.0077, 0.0962], ["Ba", 0.5407, 0.5824, 0.7504], ["Ba", 0.6185, 0.2457, 0.683], ["O", 0.2596, 0.2293, 0.962], ["O", 0.8816, 0.1498, 0.4424], ["O", 0.359, 0.4255, 0.9693], ["N", 0.6201, 0.0716, 0.0571], ["N", 0.0862, 0.1516, 0.3769], ["Ba", 0.1881, 0.6322, 0.9575], ["Ba", 0.9707, 0.2859, 0.6856], ["N", 0.8643, 0.056, 0.0461], ["O", 0.6736, 0.441, 0.6578], ["Si", 0.779, 0.4576, 0.7464], ["N", 0.723, 0.0993, 0.8559], ["O", 0.8646, 0.6097, 0.3448], ["Si", 0.1692, 0.0662, 0.5892], ["O", 0.7981, 0.481, 0.1633], ["O", 0.9407, 0.7096, 0.663], ["Ba", 0.1558, 0.4168, 0.2139], ["N", 0.7675, 0.0218, 0.2391], ["Ba", 0.6098, 0.9187, 0.6672], ["Si", 0.2448, 0.3556, 0.936], ["N", 0.7951, 0.1351, 0.6394], ["O", 0.4505, 0.7227, 0.2343], ["Si", 0.8151, 0.0648, 0.7509], ["N", 0.1073, 0.5696, 0.6791], ["Si", 0.1882, 0.2446, 0.441], ["Ba", 0.6593, 0.3804, 0.9976], ["O", 0.4676, 0.0633, 0.6237], ["O", 0.2342, 0.3619, 0.7963], ["O", 0.8259, 0.9358, 0.728], ["N", 0.751, 0.8757, 0.0384], ["Ba", 0.427, 0.1783, 0.1091], ["Si", 0.1703, 0.1501, 0.2602], ["O", 0.2119, 0.758, 0.7849], ["O", 0.2142, 0.1914, 0.5653], ["O", 0.5983, 0.5375, 0.4039], ["O", 0.9728, 0.8836, 0.9483], ["O", 0.8439, 0.2612, 0.0101], ["Si", 0.4918, 0.8144, 0.3362], ["Ba", 0.4044, 0.423, 0.4321], ["O", 0.5078, 0.0016, 0.8606], ["Ba", 0.0776, 0.5591, 0.4707], ["Si", 0.6795, 0.9523, 0.3282], ["O", 0.5934, 0.7485, 0.3983], ["O", 0.4886, 0.3662, 0.1364], ["O", 0.7676, 0.8411, 0.3047], ["Ba", 0.1612, 0.8674, 0.3062], ["N", 0.3925, 0.8282, 0.4297], ["O", 0.6875, 0.2252, 0.4694], ["O", 0.6599, 0.677, 0.5859], ["O", 0.2226, 0.9798, 0.5074], ["O", 0.1407, 0.4105, 0.9877], ["O", 0.7437, 0.5358, 0.8535], ["Ba", 0.8868, 0.225, 0.2292], ["Si", 0.3307, 0.6529, 0.2222], ["Ba", 0.1024, 0.087, 0.9971], ["Si", 0.5954, 0.0927, 0.9181], ["O", 0.5842, 0.7758, 0.8157], ["N", 0.2766, 0.2245, 0.3332], ["O", 0.941, 0.8914, 0.1651], ["Si", 0.9824, 0.5972, 0.7218], ["N", 0.3433, 0.5272, 0.1716], ["N", 0.7014, 0.9971, 0.4624], ["O", 0.1939, 0.0426, 0.7199], ["O", 0.5323, 0.5512, 0.0439], ["N", 0.8934, 0.4912, 0.6776], ["Ba", 0.8272, 0.7875, 0.5042], ["Ba", 0.5298, 0.8426, 0.996], ["Ba", 0.9306, 0.4644, 0.9776], ["Si", 0.5797, 0.6458, 0.4796], ["N", 0.2512, 0.7038, 0.569], ["O", 0.5403, 0.2107, 0.9079], ["O", 0.9844, 0.6254, 0.8588], ["O", 0.0056, 0.5515, 0.178], ["N", 0.9596, 0.9498, 0.3803], ["O", 0.2064, 0.0389, 0.1976], ["Ba", 0.4254, 0.0589, 0.4279], ["Ba", 0.3649, 0.185, 0.762], ["N", 0.5501, 0.923, 0.2812], ["O", 0.2451, 0.7273, 0.1598], ["Ba", 0.7645, 0.435, 0.4678], ["Si", 0.8865, 0.9159, 0.0382], ["Si", 0.2224, 0.6501, 0.6955], ["Si", 0.3158, 0.4412, 0.7226], ["Si", 0.8343, 0.1451, 0.945], ["Si", 0.4335, 0.4733, 0.0858], ["O", 0.0348, 0.0668, 0.5716], ["O", 0.8008, 0.3407, 0.7996]]}, "run_times": ["r²SCAN and HSE06 on the channel's crystal in our DFT code (4 atoms): 11 s on 16 vCPUs (Intel Xeon).", "melt, quench and vibrations of the glass with PET-MAD, 6 runs (106 atoms): 1,385 to 3,229 s each on 4 vCPUs (AMD EPYC).", "r²SCAN relaxation of the glass in our DFT code, 6 runs (106 atoms): 130 to 795 s each on 16 vCPUs (AMD EPYC, Intel Xeon).", "levels of the glass in our DFT code, once with HSE06 and twice with dielectric-dependent PBE0, 6 runs (106 atoms): 310 to 384 s each on 16 vCPUs (Intel Xeon).", "melt and quench of the insulator on the channel with PET-MAD, 10 runs (291 atoms): 984 to 1,784 s each on 16 vCPUs (AMD EPYC, Intel Xeon).", "r²SCAN relaxation of the stack in our DFT code, 10 runs (381 atoms): 373 to 1,045 s each on 16 vCPUs (AMD EPYC, Intel Xeon)."]}